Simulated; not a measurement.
{"material": "NiSi₂ on AlN(10-10)", "family": "contacts to nitride semiconductors", "design": {"semiconductor": "AlN", "face": "(10-10)", "contact": "NiSi2"}, "name": "NiSi₂ on AlN(10-10)", "semiconductor": "AlN", "semiconductor_face": "(10-10)", "contact": "NiSi2", "contact_structure": "fluorite type", "contact_space_group": "Fm-3m", "spin": "none, so any magnetic order is left out", "terminating_element": null, "segregated_element": null, "method": "Periodic cells of alternating semiconductor and contact, each with two interfaces and its own orientation of the contact, which takes the strain. The learned potential PET-MAD chose each cell's endings and arrangement. Our DFT code then relaxed all but the semiconductor's middle in r²SCAN (PAW, 480 eV). A barrier joins r²SCAN's Fermi level to the bulk's HSE06 band edges through the electrostatic potential in that middle, with spin–orbit coupling in the valence edge. It and the interface energy are means of the cell's two interfaces. The interface energy is against the bulk semiconductor and the strained contact, whose strain energy is the learned potential's, at the chemical potentials given, which are in the middle of any range that is left free, and against the pure element for any added atoms. That with no reservoir has each cell at the potentials that favour it least, of those that the two crystals allow. A relaxation has settled once its forces are under 0.12 eV/Å and the next step promises under 0.03 eV, or once they are under 0.35 eV/Å and two steps have gained under 0.03 eV.", "check_against_measurements": {"summary": "This method failed its comparison with measurements on such contacts. Against published electron barriers of 13 contacts on GaN and AlN, it was 1.16 eV off (root mean square), though studies of n-type and p-type layers differ by more than that among themselves. Within one study, the difference between two contacts was 1.00 eV off, which is worse than the 0.42 eV of predicting none. AlGaN₂, BN, most compounds and interface energies are unchecked. That comparison came before the search was made to favour stoichiometric faces, and a rerun of most of its cases was still worse than predicting none. The calculated gaps of GaN and AlN are 3.15 and 5.61 eV, against a measured 3.43 (Liu et al., MRS Proceedings) and 6.02 (Physical Review B 82, 075208, 2010). So these values are this method's, and aren't known to be a real contact's.", "properties": {}}, "notes": ["every interface is clean and at 0 K; the search lets the outer 3 to 4 Å of each crystal mix, which for a reactive metal can take up most or all of the contact, as that may be only 11 Å thick", "the search is short and can miss the lowest arrangement, and the barriers have no image lowering or band bending", "the k-mesh is shifted to leave out the zone's centre, so states at a band's very edge aren't sampled; a negative barrier means that the Fermi level lies in the band, and its size is rough", "VASP supplied the band edges' small steps from the k-mesh to the true extrema, and the spin–orbit shift", "in choosing the cells, any more or less N than a stoichiometric face has was priced at whichever end of the semiconductor's range of chemical potentials favours it least"], "electron_barrier_eV": 2.31, "hole_barrier_eV": 3.3, "hse06_band_gap_eV": 5.61, "interface_energy_J_per_m2": 1.96, "interface_energy_with_no_reservoir_J_per_m2": 2.12, "values_are": "means over the cells", "cells_without_a_result": 0, "barrier_standard_error_eV": 0.19, "barrier_standard_error_is": "from the 0.27 eV by which such a contact's cells usually scatter", "chemical_potentials_against_the_elements_eV": {"Al": -1.63, "N": -1.63, "Ni": -0.53, "Si": -0.26}, "cells": [{"contact_face": "(111)", "contact_strains_percent": [4.5, -5.8], "area_angstrom2": 61.8, "formula": "Al72N72Ni27Si48", "electron_barrier_eV": 2.17, "hole_barrier_eV": 3.44, "interface_energy_J_per_m2": 1.84, "rough_electron_barriers_at_the_semiconductors_upper_and_lower_faces_from_the_field_in_its_middle_eV": [2.35, 1.98], "k_mesh": [4, 4, 1], "largest_force_eV_per_angstrom": 0.085, "relaxation_settled": true, "thickest_mixed_layer_angstrom": 0.0, "contact_atoms": 75, "contact_atoms_over_3.6_angstrom_from_the_semiconductors": 51, "structure_from_the_learned_potential": {"lattice_angstrom": [[-6.212, 0.0, 0.0], [-3.106, -9.947, 0.0], [0.833, -3.632, 40.241]], "species": ["Si", "Si", "Si", "Si", "Si", "Si", "Si", "Si", "Si", "Si", "Ni", "Ni", "Ni", "Ni", "Ni", "Si", "Si", "Si", "Ni", "Si", "Si", "N", "Al", "N", "Al", "Al", "N", "N", "Al", "Al", "N", "Al", "N", "N", "Al", "Al", "N", "N", "N", "Al", "N", "Al", "Al", "N", "Al", "N", "N", "N", "Al", "Al", "N", "Al", "Al", "Al", "N", "Al", "N", "Al", "N", "Al", "N", "Al", "N", "Al", "N", "Al", "N", "Al", "N", "Al", "N", "Al", "N", "Al", "N", "Al", "N", "Al", "N", "Al", "N", "Al", "N", "Al", "N", "Al", "N", "Al", "N", "Al", "N", "Al", "N", "Al", "N", "Al", "N", "Al", "N", "Al", "N", "Al", "N", "Al", "N", "Al", "N", "Al", "N", "Al", "N", "Al", "N", "Al", "N", "Al", "N", "Al", "N", "Al", "N", "Al", "N", "Al", "N", "Al", "N", "Al", "N", "Al", "N", "Al", "N", "Al", "Al", "Al", "Al", "N", "N", "N", "N", "N", "N", "N", "Al", "Al", "Al", "Al", "N", "Al", "Al", "Al", "N", "N", "N", "N", "Al", "N", "Al", "N", "Al", "N", "N", "Al", "Al", "Si", "Si", "Si", "Ni", "Ni", "Ni", "Ni", "Ni", "Ni", "Si", "Si", "Si", "Si", "Si", "Si", "Si", "Si", "Si", "Si", "Ni", "Ni", "Ni", "Ni", "Ni", "Si", "Si", "Si", "Si", "Si", "Si", "Si", "Si", "Si", "Si", "Ni", "Ni", "Ni", "Ni", "Ni", "Si", "Si", "Si", "Si", "Si", "Si", "Si", "Si", "Si", "Si", "Ni", "Ni", "Ni", "Ni", "Ni"], "cartesian_positions_angstrom": [[-7.21, -6.889, -16.507], [-0.98, -2.854, -16.481], [-4.064, -0.931, -16.498], [-4.049, -4.909, -16.338], [-4.115, -8.886, -16.269], [-8.144, -8.929, -15.13], [-1.932, -4.862, -15.007], [-5.029, -3.019, -14.862], [-1.981, -0.865, -14.801], [-5.022, -6.849, -14.752], [-7.308, -6.866, -14.281], [-4.17, -1.051, -14.283], [-1.03, -2.87, -14.25], [-3.91, -4.91, -13.908], [-4.155, -8.85, -13.888], [-6.201, -4.841, -13.544], [-3.042, -2.678, -13.097], [-6.097, -1.277, -13.095], [-8.056, -9.057, -12.991], [-3.043, -7.05, -12.967], [-6.119, -7.922, -12.73], [-3.092, -1.949, -11.362], [-3.166, -4.908, -11.282], [-6.198, -1.784, -11.298], [-3.189, -0.025, -11.269], [-6.22, -5.029, -11.18], [-6.146, -6.942, -11.179], [-3.093, -6.813, -11.176], [-3.12, -9.845, -11.056], [-1.53, -2.482, -10.398], [-1.575, -4.378, -10.377], [-4.672, -2.472, -10.374], [-4.688, -4.356, -10.329], [-4.718, -9.363, -10.296], [-7.74, -7.466, -10.279], [-4.632, -7.472, -10.249], [-7.762, -9.352, -10.213], [-1.551, -1.904, -8.594], [-4.656, -1.902, -8.575], [-1.565, -4.954, -8.523], [-7.759, -6.851, -8.527], [-4.659, -4.955, -8.506], [-1.573, -0.01, -8.482], [-4.648, -6.856, -8.507], [-4.657, -0.014, -8.439], [-6.221, -4.375, -7.643], [-3.108, -4.374, -7.637], [-3.12, -9.353, -7.617], [-3.102, -2.485, -7.642], [-6.214, -2.483, -7.641], [-6.212, -9.35, -7.6], [-6.209, -7.447, -7.602], [-3.098, -7.45, -7.601], [-3.105, -4.957, -5.82], [-3.104, -6.856, -5.833], [-6.214, -4.956, -5.822], [-6.212, -6.854, -5.833], [-3.11, -9.938, -5.809], [-6.212, -1.89, -5.856], [-6.21, -9.94, -5.803], [-3.105, -1.89, -5.856], [-4.659, -7.446, -4.931], [-4.659, -9.345, -4.931], [-7.765, -7.446, -4.931], [-7.765, -9.345, -4.931], [-1.553, -2.472, -4.931], [-1.553, -4.371, -4.931], [-4.659, -2.472, -4.931], [-4.659, -4.371, -4.931], [-1.553, -4.959, -3.138], [-7.765, -6.858, -3.138], [-4.659, -4.959, -3.138], [-4.659, -6.858, -3.138], [-7.765, -9.932, -3.138], [-4.659, -1.885, -3.138], [-4.659, -9.932, -3.138], [-1.553, -1.885, -3.138], [-3.106, -7.446, -2.242], [-3.106, -9.345, -2.242], [-6.212, -7.446, -2.242], [-6.212, -9.345, -2.242], [-6.212, -2.472, -2.242], [-6.212, -4.371, -2.242], [-3.106, -2.472, -2.242], [-3.106, -4.371, -2.242], [-6.212, -4.959, -0.448], [-6.212, -6.858, -0.448], [-3.106, -4.959, -0.448], [-3.106, -6.858, -0.448], [-6.212, -9.932, -0.448], [-3.106, -1.885, -0.448], [-3.106, -9.932, -0.448], [-6.212, -1.885, -0.448], [-7.765, -7.446, 0.448], [-7.765, -9.345, 0.448], [-4.659, -7.446, 0.448], [-4.659, -9.345, 0.448], [-4.659, -2.472, 0.448], [-4.659, -4.371, 0.448], [-1.553, -2.472, 0.448], [-1.553, -4.371, 0.448], [-4.659, -4.959, 2.242], [-4.659, -6.858, 2.242], [-1.553, -4.959, 2.242], [-7.765, -6.858, 2.242], [-4.659, -9.932, 2.242], [-1.553, -1.885, 2.242], [-7.765, -9.932, 2.242], [-4.659, -1.885, 2.242], [-6.212, -7.446, 3.138], [-6.212, -9.345, 3.138], [-3.106, -7.446, 3.138], [-3.106, -9.345, 3.138], [-3.106, -2.472, 3.138], [-3.106, -4.371, 3.138], [-6.212, -2.472, 3.138], [-6.212, -4.371, 3.138], [-3.106, -4.959, 4.931], [-3.106, -6.858, 4.931], [-6.212, -4.959, 4.931], [-6.212, -6.858, 4.931], [-3.106, -9.932, 4.931], [-6.212, -1.885, 4.931], [-6.212, -9.932, 4.931], [-3.106, -1.885, 4.931], [-4.658, -7.441, 5.823], [-4.661, -9.34, 5.833], [-7.764, -7.449, 5.812], [-7.768, -9.349, 5.834], [-1.551, -2.474, 5.816], [-1.555, -4.37, 5.836], [-4.658, -2.477, 5.824], [-4.656, -4.375, 5.849], [-1.562, 0.015, 7.601], [-4.67, 0.002, 7.605], [-7.766, -4.966, 7.61], [-4.648, -4.962, 7.636], [-7.76, -6.861, 7.613], [-1.544, -1.882, 7.625], [-4.655, -6.861, 7.644], [-4.651, -1.896, 7.647], [-6.231, -9.347, 8.51], [-3.117, -9.351, 8.518], [-6.218, -4.376, 8.522], [-3.087, -7.449, 8.498], [-6.221, -7.448, 8.502], [-3.08, -2.491, 8.505], [-6.216, -2.486, 8.51], [-3.089, -4.382, 8.565], [-3.127, -0.009, 10.257], [-0.065, -0.01, 10.274], [-6.278, -4.955, 10.292], [-3.027, -6.849, 10.315], [-6.251, -6.844, 10.322], [-3.041, -1.887, 10.325], [-6.21, -1.897, 10.354], [-3.025, -4.957, 10.369], [-4.721, -9.214, 11.091], [-4.63, -7.271, 11.126], [-4.678, -4.394, 11.147], [-4.603, -2.478, 11.182], [-7.816, -9.473, 11.199], [-1.517, -4.337, 11.296], [-7.735, -7.513, 11.296], [-1.524, -2.49, 11.295], [-4.88, -0.347, 12.832], [-4.914, -8.988, 12.839], [-5.009, -4.656, 12.877], [-7.254, -4.381, 13.37], [-2.228, -6.564, 13.408], [-4.522, -6.859, 13.576], [-4.058, -2.441, 13.609], [-6.891, -8.456, 13.771], [-0.706, -0.657, 13.778], [-2.957, -8.503, 14.334], [-6.202, -2.643, 14.352], [-3.114, -4.579, 14.313], [-6.484, -6.33, 14.363], [-2.94, -0.598, 14.398], [-7.195, -4.471, 15.808], [-4.108, -6.551, 15.84], [-4.06, -2.549, 15.871], [-0.922, -0.612, 15.981], [-7.145, -8.53, 16.001], [-6.17, -2.611, 16.768], [-3.067, -0.577, 16.777], [-3.089, -8.528, 16.73], [-6.228, -6.464, 16.744], [-3.085, -4.544, 16.666], [-5.211, -8.495, 17.525], [-2.145, -6.539, 17.506], [-5.205, -4.559, 17.518], [-2.106, -2.554, 17.517], [-5.202, -0.579, 17.517], [-6.179, -2.588, 19.057], [-3.076, -0.573, 19.078], [-3.081, -8.509, 19.044], [-6.194, -6.531, 19.045], [-3.072, -4.541, 19.01], [-5.185, -4.579, 19.85], [-2.093, -2.555, 19.856], [-5.226, -0.56, 19.83], [-5.208, -8.53, 19.853], [-8.323, -6.516, 19.845], [-1.125, -0.567, 20.692], [-7.341, -8.518, 20.628], [-4.231, -6.56, 20.666], [-7.324, -4.536, 20.637], [-4.232, -2.56, 20.605], [-5.189, -4.597, 22.169], [-2.085, -2.542, 22.206], [-5.215, -0.557, 22.156], [-5.19, -8.551, 22.203], [-8.301, -6.504, 22.17], [-4.209, -6.6, 22.998], [-7.312, -4.503, 22.954], [-4.267, -2.567, 22.864], [-1.099, -0.569, 23.07], [-7.343, -8.503, 22.914]]}, "structure_relaxed_in_r2scan": {"lattice_angstrom": [[-6.212, 0.0, 0.0], [-3.106, -9.947, 0.0], [0.601, -3.579, 40.278]], "species": ["Si", "Si", "Si", "Si", "Si", "Si", "Si", "Si", "Si", "Si", "Ni", "Ni", "Ni", "Ni", "Ni", "Si", "Si", "Si", "Ni", "Si", "Si", "N", "Al", "N", "Al", "Al", "N", "N", "Al", "Al", "N", "Al", "N", "N", "Al", "Al", "N", "N", "N", "Al", "N", "Al", "Al", "N", "Al", "N", "N", "N", "Al", "Al", "N", "Al", "Al", "Al", "N", "Al", "N", "Al", "N", "Al", "N", "Al", "N", "Al", "N", "Al", "N", "Al", "N", "Al", "N", "Al", "N", "Al", "N", "Al", "N", "Al", "N", "Al", "N", "Al", "N", "Al", "N", "Al", "N", "Al", "N", "Al", "N", "Al", "N", "Al", "N", "Al", "N", "Al", "N", "Al", "N", "Al", "N", "Al", "N", "Al", "N", "Al", "N", "Al", "N", "Al", "N", "Al", "N", "Al", "N", "Al", "N", "Al", "N", "Al", "N", "Al", "N", "Al", "N", "Al", "N", "Al", "N", "Al", "N", "Al", "Al", "Al", "Al", "N", "N", "N", "N", "N", "N", "N", "Al", "Al", "Al", "Al", "N", "Al", "Al", "Al", "N", "N", "N", "N", "Al", "N", "Al", "N", "Al", "N", "N", "Al", "Al", "Si", "Si", "Si", "Ni", "Ni", "Ni", "Ni", "Ni", "Ni", "Si", "Si", "Si", "Si", "Si", "Si", "Si", "Si", "Si", "Si", "Ni", "Ni", "Ni", "Ni", "Ni", "Si", "Si", "Si", "Si", "Si", "Si", "Si", "Si", "Si", "Si", "Ni", "Ni", "Ni", "Ni", "Ni", "Si", "Si", "Si", "Si", "Si", "Si", "Si", "Si", "Si", "Si", "Ni", "Ni", "Ni", "Ni", "Ni"], "cartesian_positions_angstrom": [[-7.166, -6.888, -16.526], [-0.929, -2.876, -16.509], [-4.013, -0.932, -16.52], [-3.979, -4.918, -16.332], [-4.066, -8.902, -16.289], [-8.132, -8.929, -15.167], [-1.896, -4.821, -15.081], [-4.993, -3.03, -14.898], [-1.975, -0.862, -14.837], [-5.013, -6.827, -14.772], [-7.303, -6.812, -14.301], [-4.182, -1.048, -14.309], [-1.003, -2.848, -14.28], [-3.831, -4.921, -13.878], [-4.227, -8.805, -13.903], [-6.16, -4.806, -13.565], [-3.027, -2.624, -13.113], [-6.09, -1.27, -13.098], [-8.115, -9.056, -13.03], [-3.055, -7.067, -12.932], [-6.166, -7.931, -12.738], [-3.091, -1.916, -11.35], [-3.173, -4.908, -11.31], [-6.19, -1.747, -11.298], [-3.193, 0.011, -11.271], [-6.223, -5.019, -11.21], [-6.165, -6.928, -11.178], [-3.111, -6.807, -11.132], [-3.102, -9.795, -11.087], [-1.522, -2.464, -10.425], [-1.578, -4.361, -10.379], [-4.669, -2.452, -10.394], [-4.693, -4.34, -10.328], [-4.711, -9.349, -10.285], [-7.748, -7.468, -10.288], [-4.65, -7.465, -10.256], [-7.756, -9.341, -10.175], [-1.55, -1.9, -8.589], [-4.656, -1.899, -8.564], [-1.568, -4.945, -8.552], [-7.76, -6.841, -8.516], [-4.662, -4.944, -8.53], [-1.57, -0.003, -8.504], [-4.656, -6.846, -8.498], [-4.659, -0.008, -8.445], [-6.224, -4.371, -7.64], [-3.108, -4.371, -7.634], [-3.122, -9.349, -7.604], [-3.101, -2.481, -7.654], [-6.215, -2.479, -7.652], [-6.208, -9.348, -7.59], [-6.213, -7.444, -7.61], [-3.101, -7.443, -7.612], [-3.105, -4.956, -5.832], [-3.104, -6.855, -5.826], [-6.215, -4.955, -5.835], [-6.212, -6.854, -5.826], [-3.111, -9.937, -5.818], [-6.212, -1.889, -5.848], [-6.208, -9.939, -5.812], [-3.104, -1.89, -5.849], [-4.659, -7.446, -4.931], [-4.659, -9.345, -4.931], [-7.765, -7.446, -4.931], [-7.765, -9.345, -4.931], [-1.553, -2.472, -4.931], [-1.553, -4.371, -4.931], [-4.659, -2.472, -4.931], [-4.659, -4.371, -4.931], [-1.553, -4.959, -3.138], [-7.765, -6.858, -3.138], [-4.659, -4.959, -3.138], [-4.659, -6.858, -3.138], [-7.765, -9.932, -3.138], [-4.659, -1.885, -3.138], [-4.659, -9.932, -3.138], [-1.553, -1.885, -3.138], [-3.106, -7.446, -2.242], [-3.106, -9.345, -2.242], [-6.212, -7.446, -2.242], [-6.212, -9.345, -2.242], [-6.212, -2.472, -2.242], [-6.212, -4.371, -2.242], [-3.106, -2.472, -2.242], [-3.106, -4.371, -2.242], [-6.212, -4.959, -0.448], [-6.212, -6.858, -0.448], [-3.106, -4.959, -0.448], [-3.106, -6.858, -0.448], [-6.212, -9.932, -0.448], [-3.106, -1.885, -0.448], [-3.106, -9.932, -0.448], [-6.212, -1.885, -0.448], [-7.765, -7.446, 0.448], [-7.765, -9.345, 0.448], [-4.659, -7.446, 0.448], [-4.659, -9.345, 0.448], [-4.659, -2.472, 0.448], [-4.659, -4.371, 0.448], [-1.553, -2.472, 0.448], [-1.553, -4.371, 0.448], [-4.659, -4.959, 2.242], [-4.659, -6.858, 2.242], [-1.553, -4.959, 2.242], [-7.765, -6.858, 2.242], [-4.659, -9.932, 2.242], [-1.553, -1.885, 2.242], [-7.765, -9.932, 2.242], [-4.659, -1.885, 2.242], [-6.212, -7.446, 3.138], [-6.212, -9.345, 3.138], [-3.106, -7.446, 3.138], [-3.106, -9.345, 3.138], [-3.106, -2.472, 3.138], [-3.106, -4.371, 3.138], [-6.212, -2.472, 3.138], [-6.212, -4.371, 3.138], [-3.106, -4.959, 4.931], [-3.106, -6.858, 4.931], [-6.212, -4.959, 4.931], [-6.212, -6.858, 4.931], [-3.106, -9.932, 4.931], [-6.212, -1.885, 4.931], [-6.212, -9.932, 4.931], [-3.106, -1.885, 4.931], [-4.658, -7.439, 5.836], [-4.66, -9.338, 5.822], [-7.763, -7.449, 5.823], [-7.767, -9.348, 5.824], [-1.55, -2.473, 5.827], [-1.553, -4.369, 5.827], [-4.656, -2.476, 5.837], [-4.655, -4.375, 5.842], [-1.558, 0.021, 7.607], [-4.666, 0.007, 7.612], [-7.757, -4.961, 7.617], [-4.639, -4.956, 7.649], [-7.752, -6.856, 7.607], [-1.534, -1.877, 7.617], [-4.648, -6.856, 7.641], [-4.641, -1.893, 7.641], [-6.226, -9.337, 8.494], [-3.112, -9.344, 8.504], [-6.21, -4.37, 8.516], [-3.077, -7.441, 8.518], [-6.215, -7.437, 8.527], [-3.065, -2.483, 8.525], [-6.206, -2.48, 8.532], [-3.075, -4.373, 8.554], [-3.126, 0.002, 10.259], [-0.057, -0.006, 10.279], [-6.266, -4.941, 10.311], [-3.002, -6.836, 10.302], [-6.243, -6.828, 10.325], [-3.014, -1.873, 10.315], [-6.188, -1.89, 10.339], [-2.992, -4.947, 10.38], [-4.714, -9.192, 11.059], [-4.61, -7.259, 11.131], [-4.65, -4.378, 11.112], [-4.575, -2.466, 11.184], [-7.813, -9.467, 11.169], [-1.494, -4.297, 11.293], [-7.724, -7.518, 11.339], [-1.496, -2.44, 11.346], [-4.866, -0.365, 12.816], [-4.897, -9.027, 12.815], [-4.913, -4.636, 12.857], [-7.176, -4.437, 13.364], [-2.182, -6.607, 13.473], [-4.483, -6.873, 13.549], [-3.997, -2.504, 13.612], [-6.875, -8.521, 13.785], [-0.724, -0.729, 13.738], [-2.958, -8.564, 14.354], [-6.137, -2.667, 14.378], [-3.053, -4.643, 14.352], [-6.424, -6.405, 14.438], [-2.928, -0.636, 14.43], [-7.179, -4.483, 15.818], [-4.103, -6.573, 15.834], [-4.052, -2.546, 15.884], [-0.92, -0.628, 15.966], [-7.135, -8.532, 16.011], [-6.171, -2.62, 16.778], [-3.062, -0.585, 16.806], [-3.086, -8.531, 16.73], [-6.215, -6.45, 16.769], [-3.084, -4.548, 16.688], [-5.212, -8.5, 17.532], [-2.146, -6.542, 17.522], [-5.202, -4.552, 17.56], [-2.109, -2.56, 17.546], [-5.217, -0.579, 17.514], [-6.244, -2.588, 19.06], [-3.151, -0.565, 19.094], [-3.155, -8.496, 19.035], [-6.269, -6.511, 19.064], [-3.139, -4.519, 19.029], [-5.257, -4.567, 19.89], [-2.161, -2.535, 19.89], [-5.318, -0.548, 19.817], [-5.286, -8.51, 19.863], [-8.415, -6.497, 19.849], [-1.219, -0.539, 20.721], [-7.438, -8.502, 20.621], [-4.323, -6.543, 20.703], [-7.409, -4.522, 20.661], [-4.32, -2.53, 20.621], [-5.345, -4.562, 22.191], [-2.232, -2.504, 22.224], [-5.374, -0.524, 22.145], [-5.346, -8.516, 22.199], [-8.463, -6.466, 22.169], [-4.377, -6.583, 23.028], [-7.486, -4.475, 22.972], [-4.42, -2.512, 22.871], [-1.264, -0.514, 23.112], [-7.506, -8.462, 22.891]]}}, {"contact_face": "(110)", "contact_strains_percent": [6.6, -5.8], "area_angstrom2": 61.8, "formula": "Al72N72Ni23Si43", "electron_barrier_eV": 2.44, "hole_barrier_eV": 3.17, "interface_energy_J_per_m2": 2.09, "rough_electron_barriers_at_the_semiconductors_upper_and_lower_faces_from_the_field_in_its_middle_eV": [2.52, 2.36], "k_mesh": [4, 4, 1], "largest_force_eV_per_angstrom": 0.09, "relaxation_settled": true, "thickest_mixed_layer_angstrom": 0.0, "contact_atoms": 66, "contact_atoms_over_3.6_angstrom_from_the_semiconductors": 45, "structure_from_the_learned_potential": {"lattice_angstrom": [[6.212, 0.0, 0.0], [0.0, 9.947, 0.0], [1.385, -2.172, 38.747]], "species": ["Ni", "Si", "Ni", "Si", "Ni", "Si", "Si", "Si", "Si", "Si", "Ni", "Si", "Ni", "Si", "Ni", "Si", "Ni", "Si", "Si", "Si", "Al", "Al", "N", "Al", "Al", "N", "N", "N", "N", "Al", "N", "N", "Al", "N", "Al", "Al", "Al", "N", "Al", "Al", "N", "N", "Al", "N", "N", "N", "N", "N", "Al", "Al", "Al", "Al", "Al", "N", "Al", "N", "Al", "N", "Al", "N", "Al", "N", "Al", "N", "Al", "N", "Al", "N", "Al", "N", "Al", "N", "Al", "N", "Al", "N", "Al", "N", "Al", "N", "Al", "N", "Al", "N", "Al", "N", "Al", "N", "Al", "N", "Al", "N", "Al", "N", "Al", "N", "Al", "N", "Al", "N", "Al", "N", "Al", "N", "Al", "N", "Al", "N", "Al", "N", "Al", "N", "Al", "N", "Al", "N", "Al", "N", "Al", "N", "Al", "N", "Al", "N", "Al", "N", "Al", "N", "Al", "N", "Al", "N", "Al", "Al", "Al", "Al", "N", "N", "N", "N", "N", "Al", "Al", "N", "N", "Al", "Al", "N", "Al", "N", "Al", "N", "Al", "N", "N", "Al", "N", "N", "Al", "N", "Al", "Al", "N", "Al", "Si", "Si", "Si", "Ni", "Ni", "Ni", "Si", "Si", "Si", "Ni", "Si", "Si", "Si", "Si", "Si", "Si", "Ni", "Ni", "Ni", "Si", "Si", "Si", "Si", "Si", "Si", "Ni", "Ni", "Ni", "Si", "Si", "Si", "Si", "Si", "Si", "Ni", "Ni", "Ni", "Si", "Si", "Si", "Si", "Si", "Si", "Ni", "Ni", "Ni"], "cartesian_positions_angstrom": [[3.692, 8.468, -15.892], [3.656, 0.884, -15.812], [5.793, 5.158, -15.668], [1.493, 9.257, -15.758], [1.512, 1.733, -15.657], [5.656, 2.704, -15.68], [3.642, 6.092, -15.662], [1.726, 4.273, -15.484], [5.817, 7.523, -15.46], [4.686, 9.224, -13.944], [4.436, 1.739, -13.901], [4.83, 4.185, -13.825], [2.56, 9.751, -13.84], [0.407, 0.672, -13.76], [2.849, 5.321, -13.668], [0.61, 5.927, -13.604], [0.434, 8.262, -13.285], [2.768, 7.58, -12.949], [2.716, 3.031, -12.938], [0.229, 2.778, -12.758], [3.097, 9.924, -11.327], [3.083, 5.047, -11.226], [3.079, 7.999, -11.22], [0.005, 5.057, -11.192], [0.037, 9.899, -11.181], [0.033, 8.063, -11.188], [3.062, 3.128, -11.154], [0.015, 3.128, -11.06], [4.649, 0.591, -10.411], [4.684, 7.466, -10.358], [1.589, 0.6, -10.346], [4.647, 5.581, -10.341], [4.626, 2.485, -10.305], [1.552, 5.582, -10.283], [1.528, 7.46, -10.272], [1.568, 2.483, -10.215], [4.654, 9.947, -8.541], [4.657, 8.055, -8.563], [4.653, 4.982, -8.515], [1.564, 9.947, -8.507], [4.647, 3.076, -8.532], [1.558, 8.062, -8.511], [1.553, 4.981, -8.481], [1.556, 3.084, -8.475], [6.206, 0.596, -7.654], [3.115, 0.598, -7.639], [6.202, 5.573, -7.63], [3.111, 5.573, -7.624], [6.204, 7.474, -7.621], [3.114, 7.47, -7.619], [6.2, 2.494, -7.606], [3.112, 2.494, -7.593], [3.109, 0.01, -5.822], [3.109, 8.061, -5.838], [3.108, 4.988, -5.816], [3.108, 3.09, -5.826], [6.21, 0.014, -5.827], [6.209, 8.063, -5.84], [6.209, 4.988, -5.819], [6.208, 3.088, -5.833], [1.553, 7.475, -4.931], [1.553, 5.576, -4.931], [1.553, 2.501, -4.931], [1.553, 0.602, -4.931], [4.659, 7.475, -4.931], [4.659, 5.576, -4.931], [4.659, 2.501, -4.931], [4.659, 0.602, -4.931], [4.659, 0.014, -3.138], [4.659, 8.062, -3.138], [4.659, 4.988, -3.138], [4.659, 3.089, -3.138], [1.553, 0.014, -3.138], [1.553, 8.062, -3.138], [1.553, 4.988, -3.138], [1.553, 3.089, -3.138], [3.106, 7.475, -2.242], [3.106, 5.576, -2.242], [3.106, 2.501, -2.242], [3.106, 0.602, -2.242], [6.212, 7.475, -2.242], [6.212, 5.576, -2.242], [6.212, 2.501, -2.242], [6.212, 0.602, -2.242], [6.212, 0.014, -0.448], [6.212, 8.062, -0.448], [6.212, 4.988, -0.448], [6.212, 3.089, -0.448], [3.106, 0.014, -0.448], [3.106, 8.062, -0.448], [3.106, 4.988, -0.448], [3.106, 3.089, -0.448], [4.659, 7.475, 0.448], [4.659, 5.576, 0.448], [4.659, 2.501, 0.448], [4.659, 0.602, 0.448], [1.553, 7.475, 0.448], [1.553, 5.576, 0.448], [1.553, 2.501, 0.448], [1.553, 0.602, 0.448], [1.553, 0.014, 2.242], [1.553, 8.062, 2.242], [1.553, 4.988, 2.242], [1.553, 3.089, 2.242], [4.659, 0.014, 2.242], [4.659, 8.062, 2.242], [4.659, 4.988, 2.242], [4.659, 3.089, 2.242], [6.212, 7.475, 3.138], [6.212, 5.576, 3.138], [6.212, 2.501, 3.138], [6.212, 0.602, 3.138], [3.106, 7.475, 3.138], [3.106, 5.576, 3.138], [3.106, 2.501, 3.138], [3.106, 0.602, 3.138], [3.106, 0.014, 4.931], [3.106, 8.062, 4.931], [3.106, 4.988, 4.931], [3.106, 3.089, 4.931], [6.212, 0.014, 4.931], [6.212, 8.062, 4.931], [6.212, 4.988, 4.931], [6.212, 3.089, 4.931], [1.551, 7.471, 5.821], [1.549, 5.575, 5.849], [1.55, 2.505, 5.818], [1.55, 0.604, 5.827], [4.661, 7.471, 5.819], [4.661, 5.574, 5.846], [4.661, 2.504, 5.82], [4.663, 0.606, 5.826], [1.548, 9.954, 7.597], [4.675, 9.96, 7.596], [1.541, 4.989, 7.639], [4.665, 4.983, 7.635], [1.543, 3.094, 7.624], [4.662, 3.088, 7.631], [4.667, 8.061, 7.625], [1.55, 8.054, 7.635], [3.11, 0.607, 8.464], [3.115, 7.453, 8.489], [3.098, 2.504, 8.485], [3.11, 5.566, 8.542], [0.011, 0.602, 8.533], [6.213, 2.507, 8.514], [-0.005, 7.461, 8.521], [6.2, 5.566, 8.598], [3.141, 9.935, 10.194], [3.129, 8.054, 10.299], [3.068, 4.985, 10.321], [3.073, 3.098, 10.297], [6.226, 9.948, 10.306], [0.002, 3.097, 10.344], [-0.013, 8.064, 10.343], [0.015, 4.99, 10.417], [4.647, 0.655, 11.094], [1.631, 0.564, 11.167], [4.632, 2.565, 11.181], [4.614, 5.543, 11.352], [1.547, 2.493, 11.236], [1.563, 7.448, 11.168], [1.575, 5.611, 11.228], [4.654, 7.483, 11.283], [1.943, 9.779, 12.813], [4.296, 0.553, 12.848], [4.147, 5.125, 13.073], [1.885, 5.97, 13.271], [3.969, 8.305, 13.542], [4.122, 2.837, 13.546], [1.986, 3.627, 13.588], [0.024, 2.071, 13.674], [6.226, 7.442, 13.58], [6.194, 9.699, 13.849], [2.787, 7.121, 15.186], [0.921, 5.334, 15.259], [3.083, 2.0, 15.402], [5.028, 3.805, 15.378], [0.951, 0.595, 15.62], [5.112, 8.678, 15.54], [4.97, 6.169, 15.143], [0.949, 2.967, 15.595], [2.987, 9.532, 15.569], [1.959, 8.632, 17.338], [4.02, 5.374, 17.162], [6.115, 2.054, 17.416], [5.986, 7.146, 17.221], [1.935, 3.88, 17.386], [3.98, 0.547, 17.372], [1.88, 6.257, 17.229], [4.019, 2.959, 17.368], [6.091, 9.597, 17.452], [5.056, 8.658, 19.244], [0.909, 5.342, 19.212], [3.021, 2.034, 19.281], [2.888, 7.168, 19.204], [5.01, 3.854, 19.238], [0.887, 0.586, 19.281], [4.99, 6.253, 19.119], [0.922, 2.964, 19.298], [2.968, 9.579, 19.299], [1.956, 8.643, 21.161], [4.028, 5.324, 21.09], [6.135, 2.072, 21.21], [6.023, 7.214, 21.03], [1.926, 3.834, 21.201], [3.954, 0.545, 21.254], [1.878, 6.211, 21.141], [4.034, 2.925, 21.173], [6.086, 9.624, 21.117]]}, "structure_relaxed_in_r2scan": {"lattice_angstrom": [[6.212, 0.0, 0.0], [0.0, 9.947, 0.0], [1.369, -2.21, 38.708]], "species": ["Ni", "Si", "Ni", "Si", "Ni", "Si", "Si", "Si", "Si", "Si", "Ni", "Si", "Ni", "Si", "Ni", "Si", "Ni", "Si", "Si", "Si", "Al", "Al", "N", "Al", "Al", "N", "N", "N", "N", "Al", "N", "N", "Al", "N", "Al", "Al", "Al", "N", "Al", "Al", "N", "N", "Al", "N", "N", "N", "N", "N", "Al", "Al", "Al", "Al", "Al", "N", "Al", "N", "Al", "N", "Al", "N", "Al", "N", "Al", "N", "Al", "N", "Al", "N", "Al", "N", "Al", "N", "Al", "N", "Al", "N", "Al", "N", "Al", "N", "Al", "N", "Al", "N", "Al", "N", "Al", "N", "Al", "N", "Al", "N", "Al", "N", "Al", "N", "Al", "N", "Al", "N", "Al", "N", "Al", "N", "Al", "N", "Al", "N", "Al", "N", "Al", "N", "Al", "N", "Al", "N", "Al", "N", "Al", "N", "Al", "N", "Al", "N", "Al", "N", "Al", "N", "Al", "N", "Al", "N", "Al", "Al", "Al", "Al", "N", "N", "N", "N", "N", "Al", "Al", "N", "N", "Al", "Al", "N", "Al", "N", "Al", "N", "Al", "N", "N", "Al", "N", "N", "Al", "N", "Al", "Al", "N", "Al", "Si", "Si", "Si", "Ni", "Ni", "Ni", "Si", "Si", "Si", "Ni", "Si", "Si", "Si", "Si", "Si", "Si", "Ni", "Ni", "Ni", "Si", "Si", "Si", "Si", "Si", "Si", "Ni", "Ni", "Ni", "Si", "Si", "Si", "Si", "Si", "Si", "Ni", "Ni", "Ni", "Si", "Si", "Si", "Si", "Si", "Si", "Ni", "Ni", "Ni"], "cartesian_positions_angstrom": [[3.721, 8.458, -15.932], [3.677, 0.849, -15.8], [5.813, 5.136, -15.669], [1.539, 9.219, -15.729], [1.531, 1.724, -15.663], [5.668, 2.691, -15.704], [3.65, 6.088, -15.659], [1.741, 4.238, -15.492], [5.816, 7.473, -15.526], [4.686, 9.113, -13.93], [4.454, 1.75, -13.902], [4.835, 4.147, -13.849], [2.604, 9.826, -13.806], [0.406, 0.664, -13.747], [2.86, 5.297, -13.656], [0.646, 5.959, -13.63], [0.535, 8.292, -13.447], [2.855, 7.596, -12.945], [2.738, 3.011, -12.935], [0.243, 2.754, -12.762], [3.087, 9.946, -11.337], [3.083, 5.054, -11.241], [3.08, 8.029, -11.186], [0.01, 5.088, -11.234], [0.041, 9.899, -11.198], [0.028, 8.082, -11.138], [3.067, 3.135, -11.14], [0.02, 3.15, -11.065], [4.652, 0.603, -10.402], [4.685, 7.48, -10.357], [1.581, 0.619, -10.33], [4.651, 5.59, -10.343], [4.632, 2.493, -10.32], [1.55, 5.597, -10.285], [1.527, 7.476, -10.279], [1.568, 2.495, -10.222], [4.654, 9.955, -8.561], [4.652, 8.063, -8.541], [4.655, 4.99, -8.538], [1.564, 9.953, -8.524], [4.65, 3.084, -8.527], [1.561, 8.068, -8.493], [1.552, 4.992, -8.504], [1.556, 3.095, -8.468], [6.207, 0.601, -7.648], [3.116, 0.605, -7.634], [6.202, 5.578, -7.626], [3.112, 5.576, -7.623], [6.204, 7.48, -7.628], [3.114, 7.475, -7.622], [6.201, 2.499, -7.615], [3.113, 2.501, -7.603], [3.109, 0.011, -5.833], [3.108, 8.062, -5.828], [3.108, 4.99, -5.828], [3.109, 3.09, -5.821], [6.21, 0.014, -5.838], [6.209, 8.064, -5.832], [6.209, 4.99, -5.83], [6.208, 3.089, -5.828], [1.553, 7.475, -4.931], [1.553, 5.576, -4.931], [1.553, 2.501, -4.931], [1.553, 0.602, -4.931], [4.659, 7.475, -4.931], [4.659, 5.576, -4.931], [4.659, 2.501, -4.931], [4.659, 0.602, -4.931], [4.659, 0.014, -3.138], [4.659, 8.062, -3.138], [4.659, 4.988, -3.138], [4.659, 3.089, -3.138], [1.553, 0.014, -3.138], [1.553, 8.062, -3.138], [1.553, 4.988, -3.138], [1.553, 3.089, -3.138], [3.106, 7.475, -2.242], [3.106, 5.576, -2.242], [3.106, 2.501, -2.242], [3.106, 0.602, -2.242], [6.212, 7.475, -2.242], [6.212, 5.576, -2.242], [6.212, 2.501, -2.242], [6.212, 0.602, -2.242], [6.212, 0.014, -0.448], [6.212, 8.062, -0.448], [6.212, 4.988, -0.448], [6.212, 3.089, -0.448], [3.106, 0.014, -0.448], [3.106, 8.062, -0.448], [3.106, 4.988, -0.448], [3.106, 3.089, -0.448], [4.659, 7.475, 0.448], [4.659, 5.576, 0.448], [4.659, 2.501, 0.448], [4.659, 0.602, 0.448], [1.553, 7.475, 0.448], [1.553, 5.576, 0.448], [1.553, 2.501, 0.448], [1.553, 0.602, 0.448], [1.553, 0.014, 2.242], [1.553, 8.062, 2.242], [1.553, 4.988, 2.242], [1.553, 3.089, 2.242], [4.659, 0.014, 2.242], [4.659, 8.062, 2.242], [4.659, 4.988, 2.242], [4.659, 3.089, 2.242], [6.212, 7.475, 3.138], [6.212, 5.576, 3.138], [6.212, 2.501, 3.138], [6.212, 0.602, 3.138], [3.106, 7.475, 3.138], [3.106, 5.576, 3.138], [3.106, 2.501, 3.138], [3.106, 0.602, 3.138], [3.106, 0.014, 4.931], [3.106, 8.062, 4.931], [3.106, 4.988, 4.931], [3.106, 3.089, 4.931], [6.212, 0.014, 4.931], [6.212, 8.062, 4.931], [6.212, 4.988, 4.931], [6.212, 3.089, 4.931], [1.55, 7.473, 5.831], [1.55, 5.576, 5.842], [1.549, 2.506, 5.83], [1.549, 0.605, 5.822], [4.663, 7.472, 5.829], [4.662, 5.574, 5.838], [4.662, 2.506, 5.83], [4.664, 0.607, 5.82], [1.543, 9.962, 7.609], [4.674, 9.966, 7.606], [1.542, 4.997, 7.649], [4.669, 4.991, 7.642], [1.54, 3.1, 7.62], [4.665, 3.095, 7.625], [4.673, 8.067, 7.618], [1.546, 8.062, 7.626], [3.108, 0.621, 8.454], [3.114, 7.467, 8.496], [3.098, 2.517, 8.496], [3.116, 5.579, 8.526], [0.004, 0.611, 8.533], [6.211, 2.516, 8.54], [-0.001, 7.473, 8.55], [6.202, 5.576, 8.589], [3.131, 9.952, 10.2], [3.13, 8.076, 10.263], [3.078, 5.008, 10.329], [3.074, 3.124, 10.276], [6.214, 9.959, 10.334], [0.003, 3.114, 10.35], [-0.007, 8.076, 10.351], [0.025, 5.013, 10.435], [4.628, 0.668, 11.106], [1.617, 0.596, 11.144], [4.619, 2.578, 11.195], [4.623, 5.56, 11.343], [1.565, 2.508, 11.24], [1.588, 7.496, 11.232], [1.589, 5.655, 11.197], [4.637, 7.502, 11.28], [1.916, 9.726, 12.796], [4.218, 0.57, 12.876], [4.158, 5.167, 13.088], [1.9, 5.969, 13.271], [3.906, 8.238, 13.488], [4.116, 2.852, 13.545], [1.962, 3.623, 13.543], [-0.03, 2.01, 13.697], [6.207, 7.4, 13.584], [6.131, 9.666, 13.79], [2.796, 7.119, 15.213], [0.936, 5.259, 15.26], [3.082, 1.949, 15.384], [5.023, 3.794, 15.4], [0.95, 0.556, 15.564], [5.088, 8.612, 15.486], [5.0, 6.163, 15.195], [0.953, 2.914, 15.554], [2.996, 9.512, 15.584], [1.957, 8.558, 17.318], [4.02, 5.302, 17.166], [6.108, 1.988, 17.369], [6.001, 7.129, 17.208], [1.928, 3.847, 17.358], [3.988, 0.531, 17.368], [1.888, 6.195, 17.234], [4.006, 2.909, 17.369], [6.089, 9.531, 17.397], [5.044, 8.608, 19.202], [0.908, 5.275, 19.192], [3.002, 1.973, 19.26], [2.904, 7.128, 19.197], [5.009, 3.825, 19.212], [0.883, 0.547, 19.242], [5.006, 6.211, 19.09], [0.904, 2.905, 19.262], [2.95, 9.518, 19.276], [1.948, 8.583, 21.156], [4.019, 5.255, 21.052], [6.123, 2.01, 21.174], [6.032, 7.196, 20.991], [1.924, 3.795, 21.141], [3.949, 0.499, 21.214], [1.881, 6.167, 21.109], [4.021, 2.87, 21.137], [6.069, 9.582, 21.069]]}}], "notes_on_the_results": {"notes": ["the search could add or remove atoms at the chemical potentials given, as if from a reservoir, and the interface energy includes what that gained; had the two crystals been their only source, with pure elements left over, the same cells would give 2.12 J/m², or less if those elements reacted in turn"]}, "run_times": ["structure search with the learned potential PET-MAD, 2 runs (210 to 219 atoms): 768 to 1,118 s each on 16 vCPUs (AMD EPYC).", "r²SCAN relaxation in our DFT code, 2 runs (210 to 219 atoms): 251 to 469 s each on 16 vCPUs (Intel Xeon).", "r²SCAN single point in our DFT code (219 atoms): 1,783 s on 16 vCPUs (AMD EPYC).", "r²SCAN single point in our DFT code (210 atoms): 166 s on 16 vCPUs (AMD EPYC)."]}